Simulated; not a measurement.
{"material": "amorphous Cu₆₀B₂₂W₁₈", "family": "amorphous metals", "design": {"base": "Cu", "second": "B", "second_percent": 22, "third": "W", "third_percent": 18, "fourth": null, "fourth_percent": 0}, "nominal_atomic_percent": {"B": 22.0, "Cu": 60.0, "W": 18.0}, "method": "One cell of this glass, which learned potentials quenched from the melt and DFT then relaxed. One cell's values scatter about the glass's. So fast a quench leaves more disorder than a real glass has, and the composition may really crystallise or unmix. VASP then calculated the cells in r²SCAN at one k-point, without spin. A cell counts as relaxed if no force is over 0.15 eV/Å. For the moduli, our DFT code relaxed the atoms of this cell further, to a tolerance of 0.01 eV/Å, in r²SCAN at one k-point, at VASP's volume and with spin treated as in VASP. No atom moved by more than 0.03 Å. Our DFT code then relaxed the atoms again under each of six strains, at ±1%. A cell gives no moduli if an atom then moves by over 0.15 Å. One k-point is coarse for a metal, so a finer mesh could move the moduli either way. The moduli are Voigt's averages, an upper bound. Neighbours are counted within the mean of their solid-angle shells (but within 0.4 Å of the sum of their covalent radii for a pair of B or P with B, Si, P or Ge), and their means are over the atoms. The mean bond length averages each kind of bond's median. The formation energy is from the elements' crystals and molecules, whose runs had their own cutoff and k-meshes, with no correction.", "check_against_measurements": {"summary": "Against measurements on amorphous metals, this method's mean error, and its root-mean-square error in a change, were: density 3% high and 9% (31 cases); Young's modulus 9% low and 17% (58 cases, and 2 with no value). Over amorphous materials of all sorts, they were 1% high and 2% for 50 bond lengths, and 1% high and 13% for 53 coordination numbers. No formation energy or thermal conductivity was compared. Magnetisations were compared almost only for alloys rich in Fe, Co and Ni. The spins start parallel, so a dilute alloy can keep a moment here and really be no ferromagnet, as Co₄₅Y₅₅ did, with 0.12 T. Moduli for which DFT relaxed the atoms under strain, as here, weren't compared with measurements. In those that were, a learned potential proposed how the atoms shift, which relaxes them less fully, and so gives stiffer values. So this record's method is probably further below measured moduli, on average, than that comparison shows.", "properties": {"density": {"bar": "missed, with an error in a change of 9%, against a bar of 5.5% and 80% for predicting no change", "least_change_taken_as_resolved": "10%"}, "Young's modulus": {"bar": "unchecked", "least_change_taken_as_resolved": "22%"}}}, "caution": "Some of these results are doubtful; see the notes after them.", "atoms_in_the_cell": {"B": 22, "Cu": 60, "W": 18}, "density_g_per_cm3": 10.82, "youngs_modulus_gpa": 118.219, "mean_coordination": 11.8, "mean_bond_length_angstrom": 2.515, "formation_energy_ev_per_atom": 0.166, "bulk_modulus_gpa": 185.853, "shear_modulus_gpa": 42.403, "failures": [], "structure_from_the_learned_potential": {"cubic_cell_side_angstrom": 10.452, "positions_angstrom": {"B": [[1.838, 2.3, 10.023], [8.09, 9.728, 1.744], [2.789, 9.217, 1.558], [7.052, 6.173, 5.709], [0.915, 7.74, 8.521], [8.496, 1.75, 9.889], [7.391, 2.982, 3.195], [7.367, 6.858, 7.257], [3.674, 5.272, 6.74], [0.397, 6.407, 7.637], [0.396, 4.627, 7.698], [4.547, 8.915, 2.104], [1.467, 8.453, 2.459], [4.668, 5.206, 2.354], [7.968, 3.244, 0.213], [7.878, 5.6, 8.408], [3.077, 0.847, 5.624], [4.637, 8.405, 8.267], [9.762, 7.162, 0.441], [2.508, 6.328, 0.254], [4.678, 5.227, 8.171], [1.274, 3.616, 4.654]], "Cu": [[0.029, 0.39, 0.296], [8.88, 3.972, 2.164], [1.558, 7.197, 4.165], [8.569, 6.24, 2.537], [3.381, 2.038, 3.521], [7.913, 2.813, 6.228], [4.803, 3.079, 8.023], [9.867, 8.622, 2.114], [9.318, 2.629, 4.095], [8.331, 10.11, 9.873], [9.555, 0.848, 5.577], [0.156, 3.043, 6.367], [9.153, 9.107, 6.482], [0.012, 0.677, 2.72], [2.392, 0.174, 10.01], [3.846, 2.254, 10.039], [4.926, 9.791, 6.667], [3.148, 1.26, 7.716], [9.001, 0.925, 7.892], [4.708, 0.303, 4.472], [0.5, 9.436, 4.444], [5.73, 4.458, 6.199], [5.749, 1.874, 2.519], [6.168, 1.871, 0.075], [6.463, 4.194, 1.66], [5.214, 3.752, 3.959], [5.961, 6.775, 1.435], [6.202, 9.712, 0.512], [2.528, 10.183, 3.321], [2.612, 4.555, 3.302], [6.459, 4.133, 9.289], [4.129, 3.287, 1.699], [7.715, 4.593, 4.44], [1.235, 0.165, 6.56], [2.152, 4.14, 0.733], [6.007, 6.208, 3.859], [0.732, 1.695, 8.45], [0.712, 3.236, 2.666], [2.905, 9.06, 5.517], [0.198, 9.691, 8.579], [7.181, 1.365, 4.341], [7.226, 0.188, 6.312], [3.778, 6.026, 4.711], [4.851, 8.342, 4.146], [5.472, 1.921, 6.047], [6.785, 1.732, 8.205], [6.964, 8.996, 8.026], [2.698, 9.232, 8.069], [9.469, 7.415, 4.514], [2.013, 1.596, 1.517], [4.19, 0.434, 1.358], [6.226, 10.063, 2.853], [1.268, 1.565, 4.576], [0.875, 8.001, 6.439], [8.588, 9.873, 3.925], [7.349, 8.084, 2.989], [7.888, 8.007, 0.563], [4.884, 0.071, 9.077], [10.231, 5.036, 4.122], [7.088, 8.345, 5.367]], "W": [[8.227, 1.43, 1.666], [4.06, 8.255, 10.415], [5.147, 7.039, 6.636], [0.519, 5.589, 9.728], [1.576, 5.383, 5.973], [4.399, 5.25, 0.002], [9.081, 5.556, 6.56], [8.975, 3.6, 8.522], [3.112, 3.143, 5.846], [2.396, 3.912, 8.384], [2.844, 6.663, 8.43], [0.685, 6.119, 1.876], [3.324, 7.004, 2.241], [9.141, 7.526, 8.719], [8.351, 5.455, 0.065], [10.309, 3.083, 0.216], [1.313, 8.225, 0.171], [6.055, 6.815, 9.174]]}}, "structure_relaxed_by_dft": {"cubic_cell_side_angstrom": 10.414, "positions_angstrom": {"B": [[1.913, 2.252, 9.884], [8.559, 9.837, 1.867], [2.739, 9.366, 1.69], [7.273, 6.292, 5.756], [0.887, 8.023, 8.567], [8.731, 1.708, 9.829], [7.438, 3.08, 3.144], [7.389, 7.02, 7.327], [3.675, 5.094, 6.864], [0.449, 6.753, 7.582], [0.294, 4.056, 7.906], [4.433, 8.989, 2.314], [1.371, 8.691, 2.607], [4.523, 5.445, 2.67], [7.897, 3.128, 0.101], [7.818, 5.647, 8.453], [3.31, 0.935, 5.379], [4.551, 8.381, 8.23], [9.66, 7.128, 0.479], [2.345, 6.509, 0.292], [4.549, 5.194, 8.408], [1.13, 3.508, 4.534]], "Cu": [[0.286, 0.843, 0.021], [8.896, 4.076, 2.227], [1.149, 7.097, 4.083], [8.289, 6.286, 2.608], [3.955, 1.612, 3.507], [7.84, 2.471, 5.995], [4.737, 3.303, 7.592], [9.771, 8.257, 2.412], [9.341, 2.264, 4.027], [8.654, 9.998, 10.155], [9.817, 0.784, 5.982], [10.269, 3.204, 6.078], [8.818, 9.062, 6.513], [0.272, 0.196, 2.354], [2.52, 0.26, 10.018], [4.085, 2.432, 10.123], [4.432, 9.659, 6.403], [3.108, 1.408, 7.716], [8.487, 0.708, 7.995], [5.316, 10.067, 4.089], [0.41, 9.426, 4.418], [6.677, 4.478, 6.78], [5.947, 2.264, 1.789], [6.603, 1.334, 10.124], [6.389, 4.714, 1.904], [5.496, 3.627, 4.096], [5.719, 7.199, 1.678], [6.259, 9.285, 10.199], [2.839, 9.691, 3.927], [2.22, 4.741, 3.331], [6.157, 3.938, 9.535], [4.001, 3.52, 2.102], [7.89, 4.513, 4.586], [1.712, 0.09, 6.264], [2.145, 4.066, 0.733], [6.198, 6.116, 4.012], [0.576, 1.891, 8.095], [0.597, 3.037, 2.496], [2.867, 7.754, 5.776], [0.147, 9.892, 8.363], [6.841, 1.419, 3.945], [7.002, 0.202, 6.005], [3.901, 5.525, 4.767], [4.671, 7.858, 4.195], [5.174, 1.73, 5.725], [6.389, 1.755, 7.839], [6.715, 9.055, 7.871], [2.601, 9.26, 8.129], [9.086, 7.34, 4.679], [2.271, 1.624, 1.604], [4.362, 0.398, 1.208], [6.518, 10.241, 1.954], [1.42, 1.446, 4.237], [0.649, 8.3, 6.429], [8.586, 10.158, 4.03], [7.265, 8.373, 3.162], [7.874, 7.991, 0.813], [4.768, 0.087, 8.854], [10.191, 5.057, 4.168], [6.783, 8.337, 5.422]], "W": [[8.521, 1.584, 1.657], [3.911, 8.314, 0.028], [5.174, 6.783, 6.74], [0.532, 5.775, 9.527], [1.502, 5.389, 6.162], [4.256, 5.444, 0.256], [9.227, 5.623, 6.738], [8.605, 3.479, 8.323], [2.896, 3.133, 5.699], [2.424, 3.911, 8.488], [2.795, 6.702, 8.401], [0.469, 5.863, 1.683], [3.057, 7.14, 2.32], [9.051, 7.613, 8.792], [8.251, 5.375, 0.086], [10.224, 3.366, 10.408], [1.15, 8.4, 0.305], [5.986, 6.793, 9.26]]}}, "notes_on_the_results": {"known_limit": "A later test found that the cells of amorphous Cu₆₀B₂₂W₁₈ have partly unmixed. On average, Cu is 75% of the atoms in a cell's richer half and 45% in the other, where a random mix would give about 68% and 52%. The means over the cells may therefore depend on their size, and needn't be a uniform film's."}, "run_times": ["tight r²SCAN relaxation in our DFT code, 6 runs (100 atoms): 26 to 334 s each on 16 vCPUs (AMD EPYC).", "r²SCAN relaxations in our DFT code at a strain of each sign, 21 runs (100 atoms): 39 to 140 s each on 16 vCPUs (AMD EPYC, Intel Xeon)."]}